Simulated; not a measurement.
{"formula": "Na2Pu2TiSe6", "space_group": "C2/m", "property": "electric field gradients and quadrupole couplings", "method": {"name": "r²SCAN+rVV10", "program": "dft", "known_error": "In our tests on 74 crystals, none a known magnet or with a U, 83 quadrupole couplings lay typically 10% from the measured ones, but small ones can be far off, and in four salts with nearly degenerate d orbitals Fe's Mössbauer splittings were mostly 1.6 to 3 times too large."}, "notes": ["The gradients are for atoms at rest. Vzz is the tensor's principal value of largest size. A coupling is the size of eQVzz/h, for the isotope's tabulated quadrupole moment Q (Stone, IAEA, INDC(NDS)-0833, 2021). A site's number counts its element's sites in the structure's order.", "Spin–orbit coupling is left out, which can move the gradients at and beside Pu. In our tests it moved some heavy elements' by next to nothing, and Bi's in Bi₂Se₃ by over half.", "The gradients are those of the magnetic state, whose order, uneven filling of the orbitals or slight distortion can give a site a gradient or an asymmetry that the structure's symmetry forbids. Where it makes a site's atoms differ, the largest is given. An NQR line leaves out the hyperfine field of that order, which would split it.", "The remaining notes are on the crystal's structure and ground state.", "A partly filled 5f shell has several states in r²SCAN, and a calculation can end in one that is up to 0.1 eV per atom above the lowest, with another gap and another ranking of the magnetic orders.", "r²SCAN puts the filled 5f levels of plutonium too high and the empty ones too low, which can close a gap, and then makes its magnetic order unreliable.", "r²SCAN+rVV10 can give a metal moments that are too large, or that the real one lacks, and can choose the wrong order."], "caution": "Some of these results are doubtful; see the notes after them.", "values": {"sites": {"Na": {"Vzz_1e21_V_per_m2": -0.23, "asymmetry": 0.0, "Vzz_axis": "at 70° to its shortest bond (to Se)", "isotope": "23Na", "quadrupole_coupling_size_MHz": 0.573, "highest_NQR_line_MHz": 0.286}, "Pu": {"Vzz_1e21_V_per_m2": null}, "Ti": {"Vzz_1e21_V_per_m2": -1.5, "asymmetry": 0.8, "isotope": "49Ti", "quadrupole_coupling_size_MHz": 8.98, "highest_NQR_line_MHz": 1.79}, "Se1": {"Vzz_1e21_V_per_m2": 5.37, "asymmetry": 0.13}, "Se2": {"Vzz_1e21_V_per_m2": 8.46, "asymmetry": 0.29}}}, "structure": {"cell": {"a": 7.099, "b": 11.981, "c": 7.198, "beta": 109.48}, "sites": [["Na", "4g", 0, 0.1729, 0], ["Pu", "4h", 0, 0.3332, 0.5], ["Ti", "2c", 0, 0, 0.5], ["Se", "4i", 0.2231, 0, 0.2778], ["Se", "8j", 0.2311, 0.1521, 0.7268]], "relaxed_in": "r²SCAN+rVV10", "starting_structure": "a calculated one from the Alexandria database"}, "ground_state": {"method": "r²SCAN+rVV10", "program": "dft", "energy_above_hull_meV_per_atom": 62, "magnetic_order": "ferromagnetic", "kind_of_order_is_decided_in_this_method": false}, "notes_on_the_results": {"notes": ["In 10²¹ V/m², Vzz comes out as +16.3 (asymmetry 0.23) at Pu. That isn't given as a value, since the f shell may be partly filled, and this calculation can't be relied on for which of its orbitals are filled.", "At Ti, Se1 and Se2, a coarser mesh of k-points may change the gradient by up to a quarter, or by 0.04 × 10²¹ V/m² where it is small.", "The remaining notes are on the crystal's structure and ground state.", "The ground state's moments on plutonium are the spins alone, without the orbital moments that spin–orbit coupling brings. The real moments on plutonium, and their order, may be quite different, or they may vanish.", "The magnetic order is undecided, since the lowest states are too close to rank with confidence.", "The ground state's bands, in r²SCAN+rVV10, touch or overlap only slightly, and that functional can close a real gap.", "Spin–orbit coupling takes the ground state's density of states at the Fermi level from 0.04 to 0.10 per eV per atom."]}, "run_times": {"this_property": ["r²SCAN+rVV10 single point with electric field gradients, 2 runs (11 atoms, spin-polarised): 2.3 min (7×7×7 k-mesh) and 4.5 min (9×9×9 k-mesh) on 16 vCPUs (Intel Xeon)."]}}